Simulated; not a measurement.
{"formula": "Na3GeTe3", "space_group": "P2_1/c", "property": "lattice thermal conductivity", "of": {"temperature_K": 300}, "method": {"name": "the phonons' Boltzmann equation with three-phonon, four-phonon and isotope scattering, and wave-like tunnelling between branches, on forces from r²SCAN+rVV10", "program": "The DFT code, phono3py 4.13 and FourPhonon 1.3, with our own scripts for the force constants", "known_error": "In our tests near 300 K, some in PBEsol, crystals that were too anharmonic for this method or had imaginary modes came out at 0.3 to 4 times the measured value."}, "notes": ["The crystal is taken as perfectly ordered, and any mixing of its elements on one kind of site, as in a solid solution, would usually lower the conductivity, and greatly if their masses differ widely.", "An element's sites are numbered in the order in which the structure lists them.", "Wavevectors q are in the reciprocal axes of the conventional cell.", "The values leave out spin–orbit coupling.", "The remaining notes are on the crystal's structure and ground state.", "The gap in r²SCAN+rVV10 is typically 20 to 30% too narrow, by our tests."], "caution": "Some of these results are doubtful; see the notes after them.", "values": {"conductivity_W_per_m_K": null}, "structure": {"cell": {"a": 8.829, "b": 12.828, "c": 8.876, "beta": 119.94}, "sites": [["Na", "4e", 0.0066, 0.1539, 0.0236], ["Na", "4e", 0.232, 0.0606, 0.528], ["Na", "4e", 0.4677, 0.7284, 0.2198], ["Ge", "4e", 0.3471, 0.0096, 0.9647], ["Te", "4e", 0.1586, 0.6244, 0.2282], ["Te", "4e", 0.2501, 0.1987, 0.8641], ["Te", "4e", 0.3413, 0.529, 0.7464]], "relaxed_in": "r²SCAN+rVV10", "starting_structure": "a calculated one from the Materials Project"}, "ground_state": {"method": "r²SCAN+rVV10", "program": "dft", "energy_above_hull_meV_per_atom": 11, "magnetic_order": "none"}, "notes_on_the_results": {"notes": ["The conductivity isn't settled, since at 300 K the calculated widths of its phonons are on average 14.4% of their frequencies, and we trust this perturbation theory only up to 8%. Without four-phonon scattering, whose calculated rates are unsure once they are so high, the mean width would be 9.6%. The fitted force constants give no imaginary phonon.", "The solution itself came to 0.26 W/(m K), as a mean over directions. That and the figures below may be far off, and count as no values. In our tests, crystals that were too anharmonic mostly came out at 0.4 to 0.9 times their measured conductivities, but CuI at 4 times. The force constants were fitted to the forces in 70 randomly displaced supercells, with Born charges found by perturbation theory with r²SCAN.", "By direction, the solution came to 0.30 W/(m K) along a, 0.23 along b and 0.25 along c, and its principal values are 0.23, 0.24 and 0.30. The lowest lies along b.", "The heat capacity is 1.29 MJ/(m³ K). In displacements as large as classical thermal motion's, the cubic forces are 24% of the harmonic ones. The strongest bonds set that figure, which says little of a loosely held atom. Over all the modes, most of which carry little heat, the phonons' widths are on average 14.4% of their frequencies, and would be 9.6% without four-phonon scattering. Four-phonon collisions make 23% of the scattering of those that carry the heat.", "Half of the heat is carried by phonons below 20 cm⁻¹, and nine tenths below 70, in a spectrum that reaches 272 and whose widest gap runs from 243 to 270. Half is carried by free paths of over 5.6 nm, in modes that hold 0.41% of the heat capacity. Half is carried by phonons that are faster than 1.3 km/s, and half by those that live longer than 3.4 ps. These medians follow whichever modes still carry the heat, so more scattering can raise them.", "By frequency, in steps of 20 cm⁻¹ from zero, the shares of the heat are 49, 31, 8, 4, 2, 0 and 1%, with 5% above 140. By branch, counted from the lowest at each wavevector, the first 6 carry 18, 22, 12, 17, 2 and 2%, and the other 78 together 26%.", "These are the 8 modes with the largest shares of the heat on this mesh of 175 wavevectors, each with its number of equivalent wavevectors, its frequency, speed and lifetime, and their joint share: branch 4 at q = (1/7, 0, 0), ×2, 19 cm⁻¹, 3.0 km/s, 8.8 ps, 7.3%; branch 4 at q = (1/7, 1/5, 0), ×4, 24 cm⁻¹, 2.6 km/s, 3.2 ps, 3.3%; branch 2 at q = (1/7, 1/5, 0), ×4, 13 cm⁻¹, 1.5 km/s, 9.3 ps, 3.2%; branch 2 at q = (0, 1/5, 0), ×2, 9 cm⁻¹, 1.8 km/s, 13 ps, 2.9%; branch 4 at q = (1/7, 0, −1/5), ×2, 22 cm⁻¹, 2.5 km/s, 3.7 ps, 2.8%; branch 2 at q = (1/7, 0, 0), ×2, 11 cm⁻¹, 1.7 km/s, 11 ps, 2.8%; branch 2 at q = (1/7, 0, −1/5), ×2, 12 cm⁻¹, 1.4 km/s, 12 ps, 2.7%; branch 1 at q = (1/7, 0, −1/5), ×2, 10 cm⁻¹, 1.3 km/s, 13 ps, 2.5%. The modes nearest Γ also stand for the longer waves that the mesh misses, so their shares, and those of the lowest frequencies, depend on the mesh. The four-phonon rates are sampled at random, so the lifetime and share of a mode that is scattered mostly that way can be far off.", "It would be 13% higher without four-phonon scattering, 1% higher with one isotope of each element, and the same by relaxation times. Tunnelling between modes gives 60% of it, or 0.15 W/(m K), which is left out of the shares of the heat above. Our own correction for the longest sound waves, which phono3py's mesh samples poorly, gives 8% of the conductivity. In grains of 100 nm, whose walls scatter every phonon, it is 0.25 W/(m K), or 96% as much. That includes 0.15 W/(m K) of tunnelling, which was calculated again with the walls' scattering added to the modes' widths. Of the heat in those grains, tunnelling aside, half is carried below 22 cm⁻¹ and nine tenths below 75, and the lowest three branches carry 51%. With tunnelling, the conductivity within such a grain is 0.28 W/(m K) along a, 0.23 along b and 0.24 along c. Tunnelling isn't calculated again for the mean values without four-phonon scattering and with one isotope of each element, but is held at 0.15 W/(m K).", "By the fitted force constants, the lowest optical mode at Γ is 16 cm⁻¹, with 80% of its kinetic energy on Te (56% on Te1 and 22% on Te3) and 10% on Na; and the lowest mode of the waves that double the cell, at q = (0, 1/2, 0), is 13 cm⁻¹, moving the atoms mostly along c, with 76% of its kinetic energy on Te (41% on Te1 and 23% on Te3), 12% on Na and 12% on Ge. Under 40 cm⁻¹ the fit can be off by tens of cm⁻¹, and can hide a weak instability. A mode can be low because its atoms are heavy, so these shares needn't show which atom is held most loosely.", "At 300 K its phonons are strongly damped. Heat then also shifts their frequencies, which is left out, and can change the value by a third or more.", "A separate calculation of its harmonic spectrum, by frozen waves, found no imaginary mode at its own wavevectors.", "The remaining notes are on the crystal's structure and ground state.", "Learned potentials relaxed some other structures of this formula and put them higher, and DFT didn't calculate them, so one may still be lower."]}, "run_times": {"this_property": ["Drawing of randomly displaced supercells: 4 s on 4 vCPUs (AMD EPYC).", "r²SCAN+rVV10 single point, 74 runs: from 8 s (84 atoms, 2 k-points) to 3.8 min (140 atoms, 2×2×2 k-mesh) on 16 vCPUs, summing to 66 min.", "r²SCAN DFPT permittivity and Born charges with their ground state (28 atoms, 3×3×3 k-mesh, further k-points of its own for the field's response): 2.5 min on 16 vCPUs (AMD EPYC).", "phono3py and FourPhonon, phonon Boltzmann transport with three-phonon scattering and randomly sampled four-phonon processes, after a fit of force constants to given forces (28 atoms, 175 three-phonon q-points): 8.0 min on 16 vCPUs (AMD EPYC).", "Together these used 20 vCPU-hours."]}}